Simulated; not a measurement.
{"formula": "EuBiO2F", "space_group": "P2_1/m", "property": "magnetic ground state among collinear orders", "method": {"name": "r²SCAN", "program": "dft", "known_error": "On compounds whose moments are Eu's in our tests, it told rightly whether a magnet has a net moment or is an antiferromagnet in 40 of 65, gave a net moment to 25 of the 51 antiferromagnets, and gave moments to all 6 that have no magnetic order. Its competing phases and elements may have used any of our builds. Put on one zero, their energies agreed within 0.13 meV per atom in nine of ten, but about one magnetic run in fifty ended in another state."}, "notes": ["The moments are spins alone, and a site's is that within a sphere whose radius is about 0.4 of its atom's shortest bond.", "A label such as O1 counts that element's sites, in the structure's order.", "The values with spin–orbit coupling rest on a further run, with no atom moved and the spins started along c. All the others leave it out.", "The polarisation is averaged over about 0.1 eV.", "Eu's filled 4f levels lie too high, and can add states of one spin at the Fermi level, so the polarisation may be far too large.", "r²SCAN puts Eu's filled 4f levels too high, which narrows the gap of a compound of divalent Eu or closes it, and its volume can be 5% too small.", "Without a U, r²SCAN can turn an insulating oxide or halide with moments into a metal.", "r²SCAN can choose the wrong magnetic order in a metal."], "caution": "Some of these results are doubtful; see the notes after them.", "structure": {"cell": {"a": 6.603, "b": 3.95, "c": 8.384, "beta": 122.05}, "sites": [["Eu", "2e", 0.2109, 0.25, 0.4603], ["Bi", "2e", 0.204, 0.25, 0.9525], ["O", "2e", 0.0513, 0.25, 0.6574], ["O", "2e", 0.9775, 0.25, 0.1083], ["F", "2e", 0.5272, 0.25, 0.3889]], "relaxed_in": "r²SCAN", "starting_structure": "a calculated one from the Open Quantum Materials Database"}, "values": {"magnetic_order": "ferromagnetic", "kind_of_order_is_decided_in_this_method": false, "net_moment_μB_per_formula_unit": 6.67, "magnetisation_T": 0.84, "site_moments_μB": {"Eu": 6.45, "O1": -0.04}, "spin_polarisation_at_fermi_level_percent": 91, "with_spin_orbit": {"sizes_of_spin_moments_μB": {"Eu": 6.41}, "net_spin_moment_μB_per_formula_unit": 6.62}, "without_it_on_the_same_k_points": {"sizes_of_spin_moments_μB": {"Eu": 6.45}, "net_spin_moment_μB_per_formula_unit": 6.68}, "list_of_orders": [{"order": "parallel spins", "energy_meV_per_magnetic_atom": 0}, {"order": "spins opposed in none of the Eu–Eu pairs at 3.75 Å, all at 4.03 Å and all at 6.96 Å", "energy_meV_per_magnetic_atom": 0.5}, {"order": "spins opposed in none of the Eu–Eu pairs at 3.75 Å, none at 4.03 Å and all at 6.96 Å", "energy_meV_per_magnetic_atom": 0.5}, {"order": "spins opposed in all of the Eu–Eu pairs at 3.75 Å, none at 4.03 Å and none at 6.96 Å", "energy_meV_per_magnetic_atom": 0.7}]}, "ground_state": {"method": "r²SCAN", "program": "dft", "energy_above_hull_meV_per_atom": 95}, "notes_on_the_results": {"notes": ["By their coarse meshes of k-points, the list's energies can be several meV off.", "The magnetic order is undecided, since the lowest states are too close to rank with confidence. One of them has opposed spins and no net moment, and the values are for another.", "This is the lowest state found from 17 collinear starts. The list's distances and energies, per Eu, are from rougher runs with fewer k-points, on the structure relaxed from parallel spins. With the full k-points, and relaxed only where that promised a gain, the best other state lies 0.1 meV per Eu higher. The list leaves out further states, from +1.1 up."]}}